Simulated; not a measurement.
{"formula": "La4TiN5", "space_group": "I4", "property": "electric field gradients and quadrupole couplings", "method": {"name": "r²SCAN", "program": "dft", "known_error": "In our tests on 74 crystals, 83 quadrupole couplings of various elements lay typically 10% from the measured ones, and within 25% four times in five, though small ones can be far off."}, "notes": ["The gradients are for atoms at rest. Vzz is the tensor's principal value of largest size. A coupling is the size of eQVzz/h, for the isotope's tabulated quadrupole moment Q (Stone, IAEA, INDC(NDS)-0833, 2021). A site's number counts its element's sites in the structure's order."], "caution": "Some of these results are doubtful; see the notes after them.", "structure": {"cell": {"a": 7.928, "c": 5.337}, "sites": [["La", "8c", 0.1098, 0.3004, 0], ["Ti", "2a", 0, 0, 0.4432], ["N", "2a", 0, 0, 0.098], ["N", "8c", 0.0879, 0.2634, 0.4995]], "relaxed_in": "r²SCAN", "starting_structure": "a calculated one from the Alexandria database"}, "values": {"sites": {"La": {"Vzz_1e21_V_per_m2": -11.7, "asymmetry": 0.55, "isotope": "139La", "quadrupole_coupling_size_MHz": 58.3, "highest_NQR_line_MHz": 12.1}, "Ti": {"Vzz_1e21_V_per_m2": 2.37, "asymmetry": 0.0, "isotope": "49Ti", "quadrupole_coupling_size_MHz": 14.2, "highest_NQR_line_MHz": 3.03}, "N1": {"Vzz_1e21_V_per_m2": -0.3, "asymmetry": 0.0, "Vzz_axis": "along c (towards a neighbouring Ti)", "isotope": "14N", "quadrupole_coupling_size_MHz": 0.151, "highest_NQR_line_MHz": 0.113}, "N2": {"Vzz_1e21_V_per_m2": -2.47, "asymmetry": 0.53, "Vzz_axis": "at right angles to c (towards a neighbouring La)", "isotope": "14N", "quadrupole_coupling_size_MHz": 1.22, "highest_NQR_line_MHz": 1.08}}}, "ground_state": {"method": "r²SCAN", "program": "dft", "energy_above_hull_meV_per_atom": 102, "magnetic_order": "none"}, "notes_on_the_results": {"notes": ["By Löwdin's projections, N1's p orbital along the axis of Vzz holds 1.36 electrons, and the two across it 1.37 each on average; N2's p orbital along the axis of Vzz holds 1.41 electrons, and the two across it 1.37 each on average. These counts move charge from anions to cations, so they compare only between sites with like neighbours, and to about 0.03 electron. In our tests an imbalance of under 0.2 electron followed the gradient poorly.", "At La and Ti, a coarser mesh of k-points may change the gradient by up to a quarter, or by 0.04 × 10²¹ V/m² where it is small."]}, "run_times": {"this_property": ["r²SCAN single point with electric field gradients, 2 runs (10 atoms): 22 s (1,215 k-points) and 43 s (2,592 k-points) on 16 vCPUs.", "r²SCAN single point (10 atoms, 640 k-points): 55 s on 4 vCPUs (Intel Xeon).", "Together these used 21 vCPU-minutes."]}}